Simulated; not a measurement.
{"series": "The ions of TiCl₃₋ₙ(OtBu)ₙ, in the gas", "what_changes": "the number of Cl ligands that OtBu replaces, n", "about": "These values are gathered from the members' own records, and the series may have further members that aren't given here. A pair of members is compared in the methods that have both. The methods disagree on it if two put it in opposite orders, each by more than any stated margin, and it's otherwise too close to tell if one is within that margin. Signs are counted likewise. A percentage is null where the mean size is within the margin. Agreement between methods doesn't show that they're right.", "quantities": [{"quantity": "the vertical ionisation energy, in eV", "methods_and_checks": ["Single points in PySCF, in a triple-zeta basis with diffuse functions (quadruple zeta for CCSD(T)), on ωB97X-D3(BJ) structures, with a shared spin–orbit shift and, unless the value is vertical, zero-point energy. A member may never have been made. The check that follows covers only the members that are marked as within it. On 24 measured vertical ionisation energies of transition metals' compounds (d⁰ and d¹⁰ halides and oxides, metallocenes and two carbonyls), ωB97M-V is off by a mean of 0.22 eV (2.3%), which passes the limit of 5% that was set beforehand, as do its trends."], "members": [{"member": "TiCl3", "note": "It's within the check. CCSD(T) is unsure, since its triples move it by 0.82 eV for this value.", "ωB97M-V": 9.45, "PBE0-D3(BJ)": 9.24, "r²SCAN-D4": 8.87, "B2GP-PLYP-D3(BJ)": 8.96, "CCSD(T)": 9.1}, {"member": "TiCl2(OtBu)", "ωB97M-V": 8.4, "PBE0-D3(BJ)": 8.18, "r²SCAN-D4": 7.83, "B2GP-PLYP-D3(BJ)": 7.91}, {"member": "Ti(OtBu)3", "ωB97M-V": 6.71, "PBE0-D3(BJ)": 6.51, "r²SCAN-D4": 6.24, "B2GP-PLYP-D3(BJ)": 6.24}], "agreement": {"margin": 0.05, "all methods": {"on_each_member's_sign": {"agree": 3, "disagree": 0}, "on_each_pair's_order": {"agree": 3, "disagree": 0}}, "PBE0-D3(BJ) against ωB97M-V": {"on_each_member's_sign": {"agree": 3, "disagree": 0}, "on_each_pair's_order": {"agree": 3, "disagree": 0}, "mean_difference": -0.21, "mean_absolute_difference_as_percent_of_the_mean_size": 2.6, "mean_absolute_difference_in_changes_between_members_as_percent_of_their_mean_size": 0.7}, "r²SCAN-D4 against ωB97M-V": {"on_each_member's_sign": {"agree": 3, "disagree": 0}, "on_each_pair's_order": {"agree": 3, "disagree": 0}, "mean_difference": -0.54, "mean_absolute_difference_as_percent_of_the_mean_size": 6.6, "mean_absolute_difference_in_changes_between_members_as_percent_of_their_mean_size": 4.0}, "B2GP-PLYP-D3(BJ) against ωB97M-V": {"on_each_member's_sign": {"agree": 3, "disagree": 0}, "on_each_pair's_order": {"agree": 3, "disagree": 0}, "mean_difference": -0.483, "mean_absolute_difference_as_percent_of_the_mean_size": 5.9, "mean_absolute_difference_in_changes_between_members_as_percent_of_their_mean_size": 0.7}}}, {"quantity": "the adiabatic ionisation energy, in eV", "methods_and_checks": ["Single points in PySCF, in a triple-zeta basis with diffuse functions (quadruple zeta for CCSD(T)), on ωB97X-D3(BJ) structures, with a shared spin–orbit shift and, unless the value is vertical, zero-point energy. A member may never have been made. Each ion has the lowest form that any start reached. Other isomers weren't searched for, and may lie lower. The check that follows covers only the members that are marked as within it. On 23 measured adiabatic ionisation energies of transition metals' compounds (small oxides, carbonyls, Cp compounds and three monofluorides), ωB97M-V is off by a mean of 0.22 eV (2.9%), which passes the limit of 5% that was set beforehand, as do its trends."], "members": [{"member": "TiCl3", "note": "CCSD(T) is unsure, since its triples move it by 0.73 eV for this value.", "ωB97M-V": 9.18, "PBE0-D3(BJ)": 8.98, "r²SCAN-D4": 8.67, "B2GP-PLYP-D3(BJ)": 8.76, "CCSD(T)": 8.86}, {"member": "TiCl2(OtBu)", "ωB97M-V": 8.06, "PBE0-D3(BJ)": 7.86, "r²SCAN-D4": 7.56, "B2GP-PLYP-D3(BJ)": 7.64}, {"member": "Ti(OtBu)3", "ωB97M-V": 6.35, "PBE0-D3(BJ)": 6.19, "r²SCAN-D4": 5.96, "B2GP-PLYP-D3(BJ)": 5.97}], "agreement": {"margin": 0.05, "all methods": {"on_each_member's_sign": {"agree": 3, "disagree": 0}, "on_each_pair's_order": {"agree": 3, "disagree": 0}}, "PBE0-D3(BJ) against ωB97M-V": {"on_each_member's_sign": {"agree": 3, "disagree": 0}, "on_each_pair's_order": {"agree": 3, "disagree": 0}, "mean_difference": -0.187, "mean_absolute_difference_as_percent_of_the_mean_size": 2.4, "mean_absolute_difference_in_changes_between_members_as_percent_of_their_mean_size": 1.4}, "r²SCAN-D4 against ωB97M-V": {"on_each_member's_sign": {"agree": 3, "disagree": 0}, "on_each_pair's_order": {"agree": 3, "disagree": 0}, "mean_difference": -0.467, "mean_absolute_difference_as_percent_of_the_mean_size": 5.9, "mean_absolute_difference_in_changes_between_members_as_percent_of_their_mean_size": 4.2}, "B2GP-PLYP-D3(BJ) against ωB97M-V": {"on_each_member's_sign": {"agree": 3, "disagree": 0}, "on_each_pair's_order": {"agree": 3, "disagree": 0}, "mean_difference": -0.407, "mean_absolute_difference_as_percent_of_the_mean_size": 5.2, "mean_absolute_difference_in_changes_between_members_as_percent_of_their_mean_size": 1.4}}}, {"quantity": "the adiabatic electron affinity, in eV", "methods_and_checks": ["Single points in PySCF, in a triple-zeta basis with diffuse functions (quadruple zeta for CCSD(T)), on ωB97X-D3(BJ) structures, with a shared spin–orbit shift and, unless the value is vertical, zero-point energy. A member may never have been made. Each ion has the lowest form that any start reached. Other isomers weren't searched for, and may lie lower. The check that follows covers only the members that are marked as within it. On 36 measured adiabatic electron affinities of transition metals' compounds (mostly oxides and carbonyls, with only two halides), ωB97M-V is off by a mean of 0.20 eV (9.8%), which passes the limit of 12% that was set beforehand, as do its trends."], "members": [{"member": "TiCl3", "ωB97M-V": 2.18, "PBE0-D3(BJ)": 2.04, "r²SCAN-D4": 1.84, "B2GP-PLYP-D3(BJ)": 2.0, "CCSD(T)": 1.96}, {"member": "TiCl2(OtBu)", "ωB97M-V": 1.38, "PBE0-D3(BJ)": 1.27, "r²SCAN-D4": 1.12, "B2GP-PLYP-D3(BJ)": 1.19}, {"member": "Ti(OtBu)3", "ωB97M-V": 0.21, "PBE0-D3(BJ)": 0.0, "r²SCAN-D4": 0.06, "B2GP-PLYP-D3(BJ)": 0.05}], "agreement": {"margin": 0.05, "all methods": {"on_each_member's_sign": {"agree": 2, "disagree": 0, "too_close_to_tell": 1}, "on_each_pair's_order": {"agree": 3, "disagree": 0}}, "PBE0-D3(BJ) against ωB97M-V": {"on_each_member's_sign": {"agree": 2, "disagree": 0, "too_close_to_tell": 1}, "on_each_pair's_order": {"agree": 3, "disagree": 0}, "mean_difference": -0.153, "mean_absolute_difference_as_percent_of_the_mean_size": 12.2, "mean_absolute_difference_in_changes_between_members_as_percent_of_their_mean_size": 5.1}, "r²SCAN-D4 against ωB97M-V": {"on_each_member's_sign": {"agree": 3, "disagree": 0}, "on_each_pair's_order": {"agree": 3, "disagree": 0}, "mean_difference": -0.25, "mean_absolute_difference_as_percent_of_the_mean_size": 19.9, "mean_absolute_difference_in_changes_between_members_as_percent_of_their_mean_size": 9.6}, "B2GP-PLYP-D3(BJ) against ωB97M-V": {"on_each_member's_sign": {"agree": 2, "disagree": 0, "too_close_to_tell": 1}, "on_each_pair's_order": {"agree": 3, "disagree": 0}, "mean_difference": -0.177, "mean_absolute_difference_as_percent_of_the_mean_size": 14.1, "mean_absolute_difference_in_changes_between_members_as_percent_of_their_mean_size": 1.5}}}, {"quantity": "the peak of the total cross section for ionisation by electrons, in Å²", "methods_and_checks": ["The binary-encounter-Bethe (BEB) model, on PySCF's Hartree–Fock orbitals with its threshold moved to DFT's ionisation energy, or on G₀W₀'s levels from ωB97X-D3(BJ). Both have core potentials beyond Ne. On 1 measured peak cross section of a transition metal's compound, BEB on Hartree–Fock's levels is off by 0.30 Å² (2.0%), but that is too few to judge."], "members": [{"member": "TiCl3", "BEB on Hartree–Fock's levels": 12.0, "BEB on G₀W₀'s levels": 13.5}, {"member": "TiCl2(OtBu)", "BEB on Hartree–Fock's levels": 20.5, "BEB on G₀W₀'s levels": 23.3}, {"member": "Ti(OtBu)3", "BEB on Hartree–Fock's levels": 38.6, "BEB on G₀W₀'s levels": 44.8}], "agreement": {"BEB on G₀W₀'s levels against BEB on Hartree–Fock's levels": {"on_each_member's_sign": {"agree": 3, "disagree": 0}, "on_each_pair's_order": {"agree": 3, "disagree": 0}, "mean_difference": 3.5, "mean_absolute_difference_as_percent_of_the_mean_size": 14.8, "mean_absolute_difference_in_changes_between_members_as_percent_of_their_mean_size": 17.7}}}, {"quantity": "the mean static electronic polarisability, in Å³", "methods_and_checks": ["ωB97M-V without its VV10 term, in PySCF, with all electrons in x2c-TZVPPall and diffuse functions. The polarisability is the electronic part alone, from the dipole in small static fields. The check that follows covers only the members that are marked as within it. On 16 measured polarisabilities (of hydrides, halides, three metallocenes and OsO4), ωB97M-V is off by a mean of 0.31 Å³ (3.6%), which passes the limit of 6% that was set beforehand, as do its trends."], "members": [{"member": "TiCl3", "ωB97M-V": 11.4}, {"member": "TiCl2(OtBu)", "ωB97M-V": 17.7}, {"member": "Ti(OtBu)3", "ωB97M-V": 30.1}]}]}